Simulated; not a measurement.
{"formula": "La2Fe3Al9", "space_group": "C2/c", "property": "magnetic ground state among collinear orders", "method": {"name": "r²SCAN", "program": "dft", "known_error": "On metals of V to Ni other than oxides and halides in our tests, it told rightly whether a magnet has a net moment or is an antiferromagnet in 82 of 96, made strong magnets' net moments 14% too large on average, and gave moments to 13 of 22 that have no magnetic order. Its competing phases and elements may have used any of our builds. Put on one zero, their energies agreed within 0.13 meV per atom in nine of ten, but about one magnetic run in fifty ended in another state."}, "notes": ["The moments are spins alone, and a site's is that within a sphere whose radius is about 0.4 of its atom's shortest bond.", "A label such as Fe1 counts that element's sites, in the structure's order.", "Moments that are too large can reverse the polarisation's sign, as they do in iron.", "r²SCAN puts the magnetic metals Cr, Fe and Co too low in energy beside many of their compounds, so one that has been made can seem unstable, most of all where that element is among its competing phases.", "In our tests r²SCAN made most magnetic metals' net moments too large, a few by over half. A weak moment can be several times too large, and even a large one may not be real."], "caution": "Some of these results are doubtful; see the notes after them.", "values": {"magnetic_order": "ferrimagnetic", "kind_of_order_is_decided_in_this_method": true, "net_moment_μB_per_formula_unit": 1.55, "magnetisation_T": 0.074, "site_moments_μB": {"La": -0.03, "Fe1": -2.21, "Fe2": 2.13, "Al1": -0.05}, "spin_polarisation_at_fermi_level_percent": -27, "list_of_orders": [{"order": "the ground state's order (spins opposed in none of the Fe2–Fe2 pairs at 4.22 Å, all of the Fe1–Fe2 pairs at 4.29 Å and all at 4.81 Å)", "energy_meV_per_magnetic_atom": -36}, {"order": "spins opposed in none of the Fe2–Fe2 pairs at 4.22 Å, all of the Fe1–Fe2 pairs at 4.29 Å and none at 4.81 Å", "energy_meV_per_magnetic_atom": -32}, {"order": "spins opposed in half of the Fe2–Fe2 pairs at 4.22 Å, 3/4 of the Fe1–Fe2 pairs at 4.29 Å and 3/4 at 4.81 Å", "energy_meV_per_magnetic_atom": -25}, {"order": "spins opposed in all of the Fe2–Fe2 pairs at 4.22 Å, all of the Fe1–Fe2 pairs at 4.29 Å and none at 4.81 Å", "energy_meV_per_magnetic_atom": -24}, {"order": "parallel spins", "energy_meV_per_magnetic_atom": 0}]}, "structure": {"cell": {"a": 13.363, "b": 7.516, "c": 10.73, "beta": 114.75}, "sites": [["La", "8f", 0.17, 0.0798, 0.2468], ["Fe", "4c", 0.25, 0.25, 0], ["Fe", "8f", 0.0834, 0.2379, 0.5027], ["Al", "4e", 0, 0.3659, 0.25], ["Al", "8f", 0.0612, 0.0926, 0.9266], ["Al", "8f", 0.0938, 0.4186, 0.0386], ["Al", "8f", 0.1008, 0.3219, 0.7474], ["Al", "8f", 0.2211, 0.4173, 0.4353]], "relaxed_in": "r²SCAN", "starting_structure": "a calculated one from the Alexandria database"}, "ground_state": {"method": "r²SCAN", "program": "dft", "energy_above_hull_meV_per_atom": 94}, "notes_on_the_results": {"notes": ["By their coarse meshes of k-points, the list's energies can be several meV off.", "The polarisation is averaged over about 0.1 eV, and is negative since it favours the minority spin.", "Spins are parallel out to 4.20 Å, and opposed in all of the Fe1–Fe2 pairs at 4.30 Å and in all at 4.45 Å.", "This is the lowest state found from 25 collinear starts. The list's distances and energies, per Fe, are from rougher runs with fewer k-points, on the structure relaxed from parallel spins. With the two compared states relaxed and with the full k-points, this state lies 44 meV per Fe below parallel spins. The list leaves out further states, from −22 up.", "By our own fit to the orders' energies, the couplings compete. So a non-collinear order, which this search leaves out, may be lower."]}}